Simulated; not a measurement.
{"formula": "HfZr5", "space_group": "P6/mmm", "property": "optical response and colour of a metal", "method": {"name": "r²SCAN", "program": "dft", "known_error": "In our tests on 21 metals, its reflectance near 633 nm missed the measured one by 4 percentage points in the median, but by 19 to 28 in copper, TiN and AuAl₂, and in an earlier test by 38 in VN."}, "notes": ["The spectrum is that of independent particles, without local fields or spin–orbit coupling. The free electrons' damping isn't calculated, but taken as 0.1 eV. The transitions between bands are smeared by 0.1 eV, and their lifetimes, which would smooth peaks and dips, are left out.", "A reflectance is a flat surface's at normal incidence, and the colour is that of its mirror reflection in daylight. They and ε are means over polarisations. The film is free-standing and has that mean ε, and the sunlight is AM1.5G. The sphere is far smaller than the wavelength, and a value for a range is a mean over photon energy. The dip is the lowest clear local minimum from 390 to 750 nm, and its place is only rough.", "The lowest plasmon is taken as the first energy at which ε₁ rises through zero with an ε₂ under 2, or under 5 if that zero is sharp. The strongest peak of energy loss can lie far higher. Over 8 eV ε₁ often grazes zero, so the plasmon can be many eV wide, and another zero could have counted. Its energy hasn't been tested against measurement."], "structure": {"cell": {"a": 5.026, "c": 6.282}, "sites": [["Hf", "1a", 0, 0, 0], ["Zr", "1b", 0, 0, 0.5], ["Zr", "4h", "1/3", "2/3", 0.2486]], "relaxed_in": "r²SCAN", "starting_structure": "a calculated one from the Alexandria database"}, "values": {"unscreened_plasma_energy_of_free_electrons_eV": 3.78, "polarisation_of_plasmon_and_onset": "none, as they are those of the mean ε", "lowest_plasmon_eV": 16.27, "interband_onset_eV": null, "reflectance_percent": {"450 nm": 58, "550 nm": 58, "633 nm": 55, "650 nm": 55}, "permittivity_at_633_nm": {"ε1": 3.9, "ε2": 23}, "dip_in_reflectance": {"wavelength_nm": 630, "reflectance_percent": 55}, "interband_ε2": {"0.5 eV": 62, "0.75 eV": 48, "1 eV": 36, "1.25 eV": 34, "1.5 eV": 27, "2 eV": 23, "3 eV": 19, "5 eV": 7.9}, "colour_CIELAB": {"L*": 80, "a*": -1, "b*": -1, "C*": 1}, "sunlight_absorbed_by_an_opaque_piece_percent": 40, "daylight_through_a_10_nm_film_percent": 17, "width_of_hyperbolic_range_eV": 0.0, "absorption_of_a_small_sphere_in_water_um2_per_um3": {"400 to 700 nm": 11, "700 to 1350 nm": 4.5}, "mean_interband_ε2_from_800_to_2500_nm": 40}, "ground_state": {"method": "r²SCAN", "program": "dft", "energy_above_hull_meV_per_atom": 1, "magnetic_order": "none"}, "notes_on_the_results": {"notes": ["The free electrons' plasma energy is 3.78 eV (3.7 across c and 3.9 along c). The mean ε₁ first rises through zero at 1.05 eV, but with an ε₂ of 37 that is too damped to count as a plasmon. The lowest zero that is sharp, or has little loss, is the plasmon at 16.27 eV. By axis, the lowest plasmons are: none under 8 eV across c and 7.97 eV (a zero at 0.91 eV is too damped) along c.", "The mean ε₂ of the transitions between bands is already over 1 at 0.3 eV, the lowest energy that is looked at, so no onset is given. A clear window, in which it stays under 1 just above the plasmon, is looked for only where the plasmon lies under 5 eV.", "At 633 nm, by axis, ε is −1.0 + 25i across c and 14 + 19i along c. Depending on the polarisation, it reflects 58% across c and 48% along c, a contrast of 11 points by the unrounded values.", "The absorption of a small sphere of it in water has no strong, clear peak between 0.5 and 5 eV, but rises to 68 μm² per μm³ by 5 eV. The sphere's plasmon needs ε₁ near −3.5 and a small ε₂.", "From 0.92 eV to 3.03 eV, ε₁ is negative for one polarisation and positive for another. But to count as hyperbolic it has to be larger in size than ε₂ in both, and no such range is 0.05 eV wide. Within that stretch it comes nearest at 1.76 eV, where ε is −3.6 + 28i across c and 10 + 18i along c."]}, "run_times": {"this_property": ["r²SCAN single point with independent-particle optics (6 atoms, 567 k-points, 117 bands, k·p interpolation between the k-points): 60 s on 4 vCPUs (AMD EPYC)."]}}